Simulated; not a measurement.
{"formula": "YS2Cl2", "space_group": "P-1", "property": "spin–orbit splittings at the band edges", "method": {"name": "r²SCAN with spin–orbit coupling", "program": "dft", "known_error": "In our tests on 11 semiconductors with no atom heavier than tellurium, r²SCAN's split-off energies were typically 5% under the measured ones (in Carrier and Wei, arXiv:cond-mat/0403409), while its gaps are usually too narrow, and its spin splittings have had only one test against measurement (Sakano et al., arXiv:1205.3005)."}, "notes": ["The bands, and so the gap, were made self-consistent with spin–orbit coupling, with no atom moved.", "The crystal has an inversion, which with time reversal keeps every level twofold, so no band's spins are split.", "Coordinates of k are in the reciprocal axes of the conventional cell.", "The remaining notes are on the crystal's structure and ground state.", "The gap in r²SCAN+rVV10 is typically 20 to 30% too narrow, by our tests."], "values": {"r²SCAN_gap_without_the_coupling_eV": 1.68, "r²SCAN_gap_with_the_coupling_eV": 1.68, "valence_top_at": "zone-boundary point k = (0.5, 0, −0.5)", "conduction_bottom_at": "zone-boundary point k = (0, 0.5, 0)", "valence_spin_splitting_meV": 0, "valence_spin_splitting_coefficient_α_eV_Å": 0, "conduction_spin_splitting_meV": 0, "conduction_spin_splitting_coefficient_α_eV_Å": 0}, "structure": {"cell": {"a": 6.908, "b": 7.456, "c": 7.515, "alpha": 121.34, "beta": 88.77, "gamma": 117}, "sites": [["Y", "2i", 0.1687, 0.3357, 0.497], ["S", "2i", 0.0592, 0.1826, 0.7806], ["S", "2i", 0.2201, 0.952, 0.4303], ["Cl", "2i", 0.1417, 0.7228, 0.7702], ["Cl", "2i", 0.41, 0.3772, 0.2303]], "relaxed_in": "r²SCAN+rVV10", "starting_structure": "a calculated one from the Open Quantum Materials Database"}, "ground_state": {"method": "r²SCAN+rVV10", "program": "dft", "energy_above_hull_meV_per_atom": 70, "magnetic_order": "none"}, "notes_on_the_results": {"notes": ["Without the coupling, neither edge is a threefold level that lies clear of the other bands, so no split-off energy is given."]}, "run_times": {"this_property": ["r²SCAN single point (10 atoms, 36 k-points): 12 s on 4 vCPUs (Intel Xeon).", "r²SCAN single point (10 atoms, 150 k-points): 12 s on 16 vCPUs (Intel Xeon).", "r²SCAN single point with band energies (10 atoms, 36 k-points, bands at 156 k-points): 6 s on 16 vCPUs (Intel Xeon).", "r²SCAN single point with band energies (10 atoms, 36 k-points, bands at 52 k-points): 20 s on 4 vCPUs (Intel Xeon).", "r²SCAN+SOC single point with band energies (10 atoms, 36 k-points, with a search for the band edges over many further k-points): 17 s on 16 vCPUs (Intel Xeon).", "Together these used 11 vCPU-minutes."]}}